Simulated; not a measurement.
{"formula": "Ca2Rh4ZnGe3", "space_group": "P-4m2", "property": "optical response and colour of a metal", "method": {"name": "r²SCAN", "program": "dft", "known_error": "In our tests on 21 metals, its reflectance near 633 nm missed the measured one by 4 percentage points in the median, but by 19 to 28 in copper, TiN and AuAl₂, and in an earlier test by 38 in VN."}, "notes": ["The spectrum is that of independent particles, without local fields or spin–orbit coupling. The free electrons' damping isn't calculated, but taken as 0.1 eV. The transitions between bands are smeared by 0.1 eV, and their lifetimes, which would smooth peaks and dips, are left out.", "A reflectance is a flat surface's at normal incidence, and the colour is that of its mirror reflection in daylight. They and ε are means over polarisations. The film is free-standing and has that mean ε, and the sunlight is AM1.5G. The sphere is far smaller than the wavelength, and a value for a range is a mean over photon energy.", "The lowest plasmon is taken as the first energy at which ε₁ rises through zero with an ε₂ under 2, or under 5 if that zero is sharp. The strongest peak of energy loss can lie far higher. Over 8 eV ε₁ often grazes zero, so the plasmon can be many eV wide, and another zero could have counted. Its energy hasn't been tested against measurement."], "values": {"unscreened_plasma_energy_of_free_electrons_eV": 3.96, "least_unscreened_plasma_energy_over_polarisations_eV": 3.33, "polarisation_of_plasmon_and_onset": "across c", "lowest_plasmon_eV": 14.01, "interband_onset_eV": null, "reflectance_percent": {"450 nm": 53, "550 nm": 57, "633 nm": 60, "650 nm": 60}, "permittivity_at_633_nm": {"ε1": -5.4, "ε2": 18}, "interband_ε2": {"0.5 eV": 81, "0.75 eV": 50, "1 eV": 34, "1.25 eV": 30, "1.5 eV": 25, "2 eV": 17, "3 eV": 8.7, "5 eV": 5.5}, "plasmonic_quality_−ε1/ε2_at_633_nm": 0.31, "colour_CIELAB": {"L*": 80, "a*": 1, "b*": 4, "C*": 4}, "sunlight_absorbed_by_an_opaque_piece_percent": 39, "daylight_through_a_10_nm_film_percent": 28, "width_of_hyperbolic_range_eV": 0.0, "absorption_of_a_small_sphere_in_water_um2_per_um3": {"400 to 700 nm": 22, "700 to 1350 nm": 5.2}, "mean_interband_ε2_from_800_to_2500_nm": 42}, "structure": {"cell": {"a": 4.19, "c": 10.082}, "sites": [["Ca", "2g", 0, 0.5, 0.2509], ["Rh", "1a", 0, 0, 0], ["Rh", "1b", 0.5, 0.5, 0], ["Rh", "2g", 0, 0.5, 0.632], ["Zn", "1c", 0.5, 0.5, 0.5], ["Ge", "1d", 0, 0, 0.5], ["Ge", "2g", 0, 0.5, 0.873]], "relaxed_in": "r²SCAN", "starting_structure": "a calculated one from the Alexandria database"}, "ground_state": {"method": "r²SCAN", "program": "dft", "energy_above_hull_meV_per_atom": 11, "magnetic_order": "none"}, "notes_on_the_results": {"notes": ["The free electrons' plasma energy is 3.96 eV (4.2 across c and 3.3 along c). The plasmon is given for light polarised across c, where the crystal conducts best. That polarisation's ε₁ first rises through zero at 1.28 eV, but with an ε₂ of 23 that is too damped to count as a plasmon. The lowest zero that is sharp, or has little loss, is the plasmon at 14.01 eV.", "Up to 8 eV, the mean ε₂ of the transitions between bands has a local peak of 81 at 0.5 eV. For light polarised across c, the ε₂ of the transitions between bands is already over 1 at 0.3 eV, the lowest energy that is looked at, so no onset is given. A clear window, in which it stays under 1 just above the plasmon, is looked for only where the plasmon lies under 5 eV.", "At 633 nm, depending on the polarisation, it reflects 57% across c and 64% along c, a contrast of 7 points.", "The absorption of a small sphere of it in water has no strong, clear peak between 0.5 and 5 eV, but rises to 61 μm² per μm³ by 5 eV. The sphere's plasmon needs ε₁ near −3.5 and a small ε₂.", "From 5.14 eV to 6.44 eV, ε₁ is negative for one polarisation and positive for another, and that is the widest of several such stretches. But to count as hyperbolic it has to be larger in size than ε₂ in both, and no such range is 0.05 eV wide. Within that stretch it comes nearest at 5.64 eV, where ε is 1.2 + 4.5i across c and −0.72 + 5.4i along c."]}, "run_times": {"this_property": ["r²SCAN single point with independent-particle optics (10 atoms, 384 k-points, 192-point k-mesh for the optics, 158 bands, k·p interpolation between the k-points): 2.1 min on 4 vCPUs (AMD EPYC)."]}}